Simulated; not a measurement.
{"formula": "LaCo2Al2B", "space_group": "P4/mmm", "property": "relaxed structure and formation energy", "method": {"name": "r²SCAN", "program": "dft", "known_error": "On magnetic metals in our tests, it missed measured formation enthalpies by 0.08 eV per atom and volumes by 2% on average. Its competing phases and elements may have used any of our builds. Put on one zero, their energies agreed within 0.13 meV per atom in nine of ten, but about one magnetic run in fifty ended in another state."}, "notes": ["A learned potential took the relaxation's first steps, and DFT finished it. No distortion of lower symmetry was looked for, except any that an order of spins or orbitals brings, so the crystal may be unstable against one.", "The hull is built from a list of measured and predicted phases of these elements, in the same method. Most of those were relaxed by a learned potential and then loosely by DFT, which in a few left the potential's cell as it was.", "In our tests the cohesive energies of 22 transition metals missed by 0.4 eV per atom on average, and a compound carries its elements' errors in proportion.", "The states at the Fermi level are averaged over about 0.1 eV.", "Our list of phases has no other structure of this formula, so none was compared.", "r²SCAN puts the magnetic metals Cr, Fe and Co too low in energy beside many of their compounds, so one that has been made can seem unstable, most of all where that element is among its competing phases. In our tests, the formation energies of CoSb, Co₂P, Zr₂Co, HfCo₂, FeGe, FeSi and Cr₃Si lay about 0.1 to 0.2 eV per atom above measured ones, but those of Pt's alloys with Cr or Fe (CrPt₃, FePt, FePt₃ and Fe₃Pt) lay about as far below.", "r²SCAN can give a metal moments that are too large, or that the real one lacks, and can choose the wrong order."], "caution": "Some of these results are doubtful; see the notes after them.", "structure": {"cell": {"a": 4, "c": 5.732}, "sites": [["La", "1a", 0, 0, 0], ["Co", "2e", 0, 0.5, 0.5], ["Al", "2h", 0.5, 0.5, 0.2591], ["B", "1b", 0, 0, 0.5]], "relaxed_in": "r²SCAN", "before_relaxation": {"source": "a calculated one from the Alexandria database", "space_group": "P4/mmm", "cell": {"a": 4.003, "c": 5.749}, "sites": [["La", "1a", 0, 0, 0], ["Co", "2e", 0, 0.5, 0.5], ["Al", "2h", 0.5, 0.5, 0.2548], ["B", "1b", 0, 0, 0.5]]}}, "values": {"formation_energy_eV_per_atom": -0.402, "energy_above_hull_meV_per_atom": 104, "cohesive_energy_eV_per_atom": 4.86, "band_gap_eV": 0.0, "states_at_fermi_level_per_eV_per_atom": 0.42, "unenhanced_sommerfeld_coefficient_mJ_per_K2_per_mol_of_atoms": 0.99, "density_g_per_cm3": 5.82, "volume_Å3_per_atom": 15.28, "magnetic_order": "ferromagnetic", "kind_of_order_is_decided_in_this_method": false, "net_moment_μB_per_formula_unit": 1.57, "dimensions_of_bonding": 3, "is_polar": false, "nearest_neighbours_Å": {"Co–B": 2.0, "Co–Al": 2.43, "La–B": 2.87}, "neighbours": {"La": "2 B at 2.87 Å (180° apart), 8 Al at 3.19 Å, 8 Co at 3.49 Å and 4 La at 4.00 Å", "Co": "2 B at 2.00 Å (180° apart) and 4 Al at 2.43 Å", "Al": "4 Co at 2.43 Å, 2 Al at 2.76 and 2.97 Å, 4 B at 3.15 Å and 4 La at 3.19 Å", "B": "4 Co at 2.00 Å and 2 La at 2.87 Å [BCo₄La₂ octahedron]"}, "shortest_distances_of_other_pairs_Å": {"Co–Co": 2.83}, "lowest_mixture_of_other_formulas": [{"formula": "CoAl", "space_group": "Pm-3m", "share_of_atoms": 0.458, "formation_energy_eV_per_atom": -0.537, "structure_is_from": "the Materials Project"}, {"formula": "LaCo2B2", "space_group": "I4/mmm", "share_of_atoms": 0.243, "formation_energy_eV_per_atom": -0.437, "structure_is_from": "the Materials Project"}, {"formula": "LaAl", "space_group": "Cmcm", "share_of_atoms": 0.208, "formation_energy_eV_per_atom": -0.466, "structure_is_from": "the Materials Project"}, {"formula": "La2CoB10", "space_group": "Pbam", "share_of_atoms": 0.09, "formation_energy_eV_per_atom": -0.621, "structure_is_from": "Alexandria"}], "energy_above_that_mixture_meV_per_atom": 104}, "notes_on_the_results": {"notes": ["The formation energy is relative to double hcp La, ferromagnetic fcc Co (lower in r²SCAN than its usual form), fcc Al and α-rhombohedral B.", "The magnetic order is undecided, since the lowest states are too close to rank with confidence."]}, "run_times": {"relaxation_and_ground_state": ["The learned potential PET-OMat, first guess at the structure, which DFT may not use (6 atoms): 7 s on 4 vCPUs (Intel Xeon).", "r²SCAN single point, 10 runs: from 6 s (6 atoms, 490 k-points, light settings) to 33 s (6 atoms, 1,176 k-points, spin-polarised) on 4 vCPUs (Intel Xeon), summing to 3.3 min.", "r²SCAN single point, 8 runs (spin-polarised): from 4 s (12 atoms, 245 k-points, light settings) to 18 s (12 atoms, 588 k-points) on 16 vCPUs, summing to 87 s.", "r²SCAN relaxation, 4 runs (spin-polarised): from 7 s (6 atoms, 972 k-points, 4 steps) to 23 s (12 atoms, 200 k-points, 6 steps) on 16 vCPUs, summing to 49 s.", "r²SCAN single point with band energies (6 atoms, 1,176 k-points, bands at 233 k-points, spin-polarised): 9 s on 16 vCPUs (AMD EPYC).", "Together these used 52 vCPU-minutes."]}}